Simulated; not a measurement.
{"formula": "BaC2S2O6F6", "space_group": "C2/c", "property": "Seebeck coefficient against doping and temperature", "of": {"carriers": "holes"}, "method": {"name": "Boltzmann equation at a constant relaxation time, on HSE06's bands with spin–orbit coupling, as our own script fitted them to its levels and r²SCAN's", "program": "The DFT code and BoltzTraP2 26.3.1", "known_error": "In our only tests with gaps over 1 eV in r²SCAN, on three oxides and TiCoSb, whose gaps reach 2.2 eV, it fell short of all 14 measured coefficients, typically by a third. Our checks add no k-points between the lines that a note describes, so a value can occasionally be off by several times what they show, above all where many bands cross near an edge, as in a supercell."}, "notes": ["Each mass is that of one parabolic band with as many holes and the same conductivity or Seebeck coefficient.", "While one sign of carrier conducts, the coefficient depends on how the relaxation time changes with energy, and not on its length. The second set of values has scattering in proportion to the density of states, which in doped crystals missed measurements by more, nearly always falling short, and sometimes had the wrong sign.", "Doping only moves the Fermi level in the static crystal's bands, which is crude at 10²¹ per cm³. Phonon drag and polarons are left out, and whether the crystal can be so doped or so heated isn't calculated.", "The remaining notes are on the crystal's structure and ground state.", "The gap in r²SCAN+rVV10 is typically 20 to 30% too narrow, by our tests."], "caution": "Some of these results are doubtful; see the notes after them.", "structure": {"cell": {"a": 21.574, "b": 4.755, "c": 9.532, "beta": 108.65}, "sites": [["Ba", "4e", 0, 0.0568, 0.25], ["C", "8f", 0.1706, 0.3321, 0.5618], ["S", "8f", 0.0896, 0.4883, 0.5377], ["O", "8f", 0.05, 0.2455, 0.5509], ["O", "8f", 0.0695, 0.4091, 0.885], ["O", "8f", 0.0992, 0.3003, 0.1509], ["F", "8f", 0.1622, 0.1147, 0.4681], ["F", "8f", 0.1976, 0.2405, 0.6994], ["F", "8f", 0.2098, 0.4807, 0.0301]], "relaxed_in": "r²SCAN+rVV10", "starting_structure": "a measured one from the Crystallography Open Database"}, "values": {"net_doping_per_cm3": [1e+18, 1e+19, 1e+20, 1e+21], "seebeck_coefficient_microvolt_per_K": {"300 K": [762, 563, 365, 166], "600 K": [804, 605, 406, 206], "900 K": [825, 626, 428, 227]}, "seebeck_coefficient_with_scattering_by_density_of_states_microvolt_per_K": {"300 K": [764, 565, 366, 164], "600 K": [799, 600, 402, 200], "900 K": [820, 621, 423, 222]}, "seebeck_coefficient_by_axis_microvolt_per_K": {"best conducting": {"300 K": [762, 564, 365, 166], "600 K": [800, 601, 402, 200], "900 K": [818, 619, 420, 219]}, "second": {"300 K": [742, 544, 347, 171], "600 K": [862, 664, 466, 275], "900 K": [892, 694, 496, 296]}, "third": {"300 K": [null, null, null, null], "600 K": [null, null, null, null], "900 K": [null, null, null, null]}}, "conductivity_over_relaxation_time_1e18_per_ohm_m_s": {"300 K": [0.0033, 0.033, 0.33, 3.2], "600 K": [0.0027, 0.027, 0.27, 2.6], "900 K": [0.0022, 0.022, 0.22, 2.1]}, "conductivity_over_relaxation_time_by_axis_1e18_per_ohm_m_s": {"best conducting": {"300 K": [0.0096, 0.096, 0.96, 9.3], "600 K": [0.0079, 0.079, 0.78, 7.4], "900 K": [0.0062, 0.062, 0.62, 5.8]}, "second": {"300 K": [0.00035, 0.0034, 0.034, 0.28], "600 K": [0.00035, 0.0035, 0.035, 0.35], "900 K": [0.00038, 0.0038, 0.038, 0.39]}, "third": {"300 K": [null, null, null, null], "600 K": [null, null, null, null], "900 K": [null, null, null, null]}}, "fermi_level_below_the_valence_band_top_eV": {"300 K": [-0.18, -0.12, -0.06, 0.01], "600 K": [-0.4, -0.28, -0.16, -0.03], "900 K": [-0.63, -0.45, -0.27, -0.09]}, "conductivity_mass_in_electron_masses": {"300 K": [8.5, 8.5, 8.5, 8.8], "600 K": [10, 10, 10, 11], "900 K": [13, 13, 13, 13]}, "seebeck_mass_in_electron_masses": {"300 K": [8.0, 8.0, 7.9, 7.1], "600 K": [5.5, 5.5, 5.5, 5.0], "900 K": [4.3, 4.3, 4.3, 4.0]}, "highest_power_factor_over_relaxation_time_1e10_W_per_m_K2_s": {"300 K": 8.8, "600 K": 11, "900 K": 11}, "doping_at_that_power_factor_per_cm3": {"300 K": 9e+20, "600 K": 1e+21, "900 K": 1e+21}, "seebeck_coefficient_at_that_power_factor_microvolt_per_K": {"300 K": 179, "600 K": 206, "900 K": 227}, "gap_of_these_bands_eV": 8.53}, "ground_state": {"method": "r²SCAN+rVV10", "program": "dft", "energy_above_hull_meV_per_atom": 118, "magnetic_order": "none"}, "notes_on_the_results": {"notes": ["The holes are so heavy that they may hop rather than move in bands, which the calculation assumes.", "The bands are r²SCAN's, corrected by a fit to HSE06's own levels at 36 k-points. Near the edges the fit misses a point that is left out of it by about 3 meV, on average.", "The bands have a gap of 8.53 eV, against a gap of 7.34 eV in r²SCAN with spin–orbit coupling.", "Within 0.3 eV of their top, the valence bands have maxima at the zone-boundary point k = (1, 0, 0) (one valley), at the zone-boundary point k = (0.5, 0.5, 0) (one valley, 0.07 eV lower), at the zone-boundary point k = (0.5, 0.5, −0.5) (one valley, 0.12 eV lower), at a point near k = (0.24, 0.5, 0.23) (2 valleys, 0.17 eV lower) and further off at other points. Here k is in the reciprocal axes of the conventional cell. Valleys with a barrier of under 15 meV between them count as one. Where two bands cross, the interpolation can make the crossing look like a valley.", "The sums count the calculated bands' states within 1.2 eV of the band edges, with BoltzTraP2's limit on the Fermi function's argument (fd._FD_XMAX) set to 60. For the second set, our script finds the mean squared velocity at each energy in bins of 0.005 meV, on up to eight randomly shifted k-meshes.", "BoltzTraP2 interpolated the bands from 694 k-points that symmetry leaves distinct, and misses further points near the edges by about 1 meV. The crystal's lattice planes lie up to 10.2 Å apart, so each k-point near a band edge was put on a line of 16 across the zone, at right angles to those planes. As a check, the sums were repeated with lines of half as many, and with a Fourier series that is smoother from one line to the next, each time with other random shifts. That changes the given tables of Seebeck coefficients and conductivities by 5% or less, with a coefficient's size taken as at least 86 μV/K and at most 500. Any that it changes by over 5%, or doesn't give, is null, as is an axis's coefficient wherever its conductivity is. So is any mass or power factor that rests on one, or itself changes by over 10%, or whose best doping isn't settled. The values along an axis are null wherever it conducts under 2% as well as the best, since the fit's errors of a few meV can exceed the bands' own dispersion along it.", "The values without an axis are for grains of all orientations side by side. In so low a symmetry the axes are the conductivity's principal ones, which are found anew at each doping and temperature. It can conduct under 5% as well along the second and along the third as it does at best, so the coefficient there is of little use.", "The highest power factor is sought among the dopings of 10¹⁷ to 10²¹ per cm³ that give the coefficient the carriers' own sign, and leave the Fermi level within 0.5 eV of the gap. At 600 and 900 K it is still rising at one of those limits.", "The remaining notes are on the crystal's structure and ground state.", "The crystal's relaxation moved far from the starting structure.", "Its volume ends 9% smaller than in the measured structure from which it began. The calculation leaves out thermal and zero-point expansion."]}, "run_times": {"this_property": ["r²SCAN single point (34 atoms, 24 k-points): 16 s on 4 vCPUs (AMD EPYC).", "r²SCAN single point (34 atoms, 96 k-points): 17 s on 16 vCPUs (AMD EPYC).", "r²SCAN single point with band energies, 3 runs (34 atoms, 24 k-points): from 13 s (bands at 30 k-points) to 26 s (bands at 74 k-points) on 16 vCPUs (AMD EPYC), summing to 55 s.", "r²SCAN+SOC single point with band energies, 5 runs (34 atoms, 24 k-points): from 16 s (bands at 6 k-points) to 94 s (bands at 63 k-points) on 16 vCPUs (AMD EPYC), summing to 5.1 min.", "Gaussian-process model of a hybrid's correction to the bands, 3 runs: 2 to 3 s each on 4 vCPUs (AMD EPYC), summing to 7 s.", "HSE06+SOC single point with band energies, 5 runs (34 atoms, 10 k-points, bands at 6 k-points, light settings): 83 s to 2.8 min each on 32 vCPUs (AMD EPYC), summing to 8.9 min.", "r²SCAN+SOC single point with band energies, 8 runs (34 atoms, 24 k-points): from 85 s (bands at 67 k-points) to 4.5 min (bands at 68 k-points) on 16 vCPUs (Intel Xeon), summing to 25 min.", "BoltzTraP2, band interpolation and Boltzmann transport, 3 runs (34 atoms, 20 bands): from 23 s (694 irreducible k-points) to 28 s (357 irreducible k-points) on 4 vCPUs (AMD EPYC), summing to 75 s.", "BoltzTraP2, band interpolation and search for valleys (34 atoms, 20 bands, 162 irreducible k-points): 5 s on 4 vCPUs (AMD EPYC).", "Together these used 13 vCPU-hours."]}}